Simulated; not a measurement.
{"formula": "AgMoTeO6", "space_group": "P-31c", "property": "altermagnetism and spin splitting", "method": {"name": "r²SCAN", "program": "dft", "known_error": "Its classing of a given order agreed with a second analysis for all 137 antiferromagnets in our tests, so it is as sure as the calculated order and structure."}, "notes": ["These values belong to the calculated collinear order, which may well not be the real one, and another order would have others.", "The values leave out spin–orbit coupling.", "The remaining notes are on the crystal's structure and ground state.", "r²SCAN can choose the wrong magnetic order, or give one to a crystal that really has none."], "caution": "The crystal's structure or ground state is in some doubt; see the notes after the results.", "values": {"is_altermagnet": false, "largest_spin_moment_within_a_sphere_μB": 0.42}, "structure": {"cell": {"a": 5.282, "c": 10.011}, "sites": [["Ag", "2b", 0, 0, 0], ["Mo", "2c", "1/3", "2/3", 0.25], ["Te", "2d", "2/3", "1/3", 0.25], ["O", "12i", 0.0016, 0.391, 0.6415]], "relaxed_in": "r²SCAN", "starting_structure": "a calculated one from the Alexandria database"}, "ground_state": {"method": "r²SCAN", "program": "dft", "energy_above_hull_meV_per_atom": 118, "magnetic_order": "antiferromagnetic", "kind_of_order_is_decided_in_this_method": false}, "notes_on_the_results": {"notes": ["In the calculated order, spins are opposed in 2/3 of the Mo–Mo pairs at 5.28 Å and in 2/3 at 5.86 Å. The real crystal's pattern can be another.", "It isn't an altermagnet, since a translation takes one spin's atoms to the other's, which makes the two spins' bands the same at every k-point. None of the orders that were searched is one.", "The remaining notes are on the crystal's structure and ground state.", "The magnetic order is undecided, since the states that were compared may fill their orbitals differently.", "In its magnetic order, a distortion shifts atoms by up to 0.02 Å, which is averaged out in the structure that is given.", "Without a U, the gap in r²SCAN of a compound with moments on an open d shell can be several times too narrow."]}}